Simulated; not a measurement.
{"formula": "BaSn2I6", "space_group": "R-3m", "property": "refractive index and optical absorption", "method": {"name": "r²SCAN+rVV10 by independent particles, moved to HSE06's gap, without excitons, local fields, phonons or spin–orbit coupling", "program": "dft", "known_error": "In our tests on 54 crystals with direct gaps over 1.2 eV, it missed the refractive index measured below the gap by 3% on average, while Abbe numbers were about a quarter too high, and absorption near the edge was often only half the measured."}, "notes": ["Local fields would lower the index and the absorption most for light polarised perpendicular to its layers. In our tests on four layered semiconductors, that index less the one within the layers was 0.2 to 0.6 too high, so a large birefringence may be half the real one, and a small one many times too small or of the wrong sign. If p, d or f levels of I form a band edge, spin–orbit coupling mixes them, which can brighten a weak or forbidden transition, though not one that parity forbids, and can shrink the spread between polarisations.", "The onsets share the error of HSE06's gap. In our tests on 31 oxides and halides of Zn, Cd, Ga, In, Ge, Sn or Sb, HSE06's gap was nearly always narrower than the measured one, by 0.55 eV on average.", "If this is a halide perovskite, its gap with the coupling is far too narrow: in our tests by 0.5 eV with germanium, and in static cubic cells by 1.1 to 2.1 with tin and 1.5 with lead.", "The remaining notes are on the crystal's structure and ground state.", "The gap of a halide in r²SCAN+rVV10 is typically 25 to 35% too narrow, by our tests.", "With spin–orbit coupling a gap in r²SCAN+rVV10 is usually too narrow, so it needn't be nearer the real one than the gap without."], "caution": "Some of these results are doubtful; see the notes after them.", "structure": {"cell": {"a": 4.667, "c": 62.934}, "sites": [["Ba", "3a", 0, 0, 0], ["Sn", "6c", 0, 0, 0.4464], ["I", "6c", 0, 0, 0.0852], ["I", "6c", 0, 0, 0.1924], ["I", "6c", 0, 0, 0.3007]], "relaxed_in": "r²SCAN+rVV10", "starting_structure": "a calculated one, made by putting other elements into a structure from the Materials Project or the Crystallography Open Database and relaxing it with the learned potential PET-OMat"}, "values": {"refractive_index_at_long_wavelengths": 2.36, "electronic_permittivity": 5.55, "refractive_index_at_589_nm": 2.56, "refractive_index_at_589_nm_by_polarisation": {"across c": 2.61, "along c": 2.47}, "birefringence_at_long_wavelengths": 0.1, "birefringence_at_589_nm": 0.134, "abbe_number": null, "onset_of_direct_absorption_at_1_per_μm_eV": 2.81, "onset_above_band_gap_eV": 0.46, "onset_of_direct_absorption_at_10_per_μm_eV": 3.44, "direct_absorption_at_589_nm_per_μm": 0, "efficiency_of_an_ideal_solar_cell_0.5_μm_thick_by_direct_absorption_percent": 7.2}, "ground_state": {"method": "r²SCAN+rVV10", "program": "dft", "energy_above_hull_meV_per_atom": 62, "magnetic_order": "none"}, "notes_on_the_results": {"notes": ["Every transition is moved up by 0.42 eV, which makes the least direct gap 2.56 eV, as in HSE06. The band gap in HSE06 is 2.34 eV, and without phonons nothing is absorbed between the two.", "The transition across r²SCAN+rVV10's least direct gap, at Γ, is weak: its Kane energy 2|p|²/m is 0.48 eV, as a mean over polarisations (0.00 across c and 1.4 along c). The first transition at that point whose mean Kane energy is 1 eV or more lies 0.89 eV higher.", "Some polarisation reaches 1 per μm at 2.59 eV, and at 2.92 eV all of them do, a spread of 0.33 eV. By axis, it is first reached at 2.92 eV across c and 2.59 eV along c.", "Up to 10 eV, the mean ε₂, smoothed by 0.1 eV, has peaks of 12 at 4.6 eV and 4.8 at 8.3 eV.", "The mean index rises by 0.2133 from 656 to 486 nm, for an Abbe number of 7.3, which doesn't count, since the crystal absorbs at or near those wavelengths.", "Sunlight (AM1.5G) offers 8.3 mA/cm² above the band gap of 2.34 eV, of which a film 500 nm thick on a mirror, with no reflection at its front, absorbs 3.9 by direct transitions. With only the radiative loss of a perfect absorber with that gap, a film's efficiency would be 7.2%.", "Spin–orbit coupling, which is left out, narrows the least direct gap by 0.21 eV, and may move the onsets by as much."]}, "run_times": {"this_property": ["HSE06 single point with band energies (9 atoms, 25 k-points, bands at 4 k-points): 31 s on 16 vCPUs (Intel Xeon).", "r²SCAN+rVV10 single point with independent-particle optics (9 atoms, 49 k-points, 141 bands, k·p interpolation between the k-points): 79 s on 4 vCPUs (Intel Xeon).", "r²SCAN+rVV10 single point with independent-particle optics (9 atoms, 49 k-points, 1 k-point for the optics, 26 empty bands): 44 s on 4 vCPUs (Intel Xeon).", "Together these used 16 vCPU-minutes."]}}